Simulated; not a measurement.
{"series": "Responses to fields and strains: ZrO2 with n In on cation sites and n Nb on cation sites, in a cell of 32 formula units, stress-free", "what_changes": "the number n", "about": "These values are gathered from the members' own records, and the series may have further members that aren't given here. A pair of members is compared in the methods that have both. The methods disagree on it if two put it in opposite orders, each by more than any stated margin, and it's otherwise too close to tell if one is within that margin. Signs are counted likewise. A percentage is null where the mean size is within the margin. Agreement between methods doesn't show that they're right.", "quantities": [{"quantity": "the polar phase's mean static permittivity", "methods_and_checks": ["DFT, for one domain at 0 K, from structures that the learned potential PET-MAD proposed. Each functional has its own relaxations. Against measurements, the static permittivity of stress-free cells in r²SCAN+rVV10 had errors of −31 to +145% (8 values) in HfO2 and its alloys and −11 to +27% (6 values) in ZrO2 and its alloys."], "members": [{"member": "n = 0 (Zr32O64)", "r²SCAN+rVV10": 25.0, "r²SCAN": 25.8, "PBEsol": 26.4, "LDA": 24.5, "HSE06": 24.8}, {"member": "n = 1 (Zr30InNbO64)", "r²SCAN+rVV10": 25.4, "r²SCAN": 26.3, "PBEsol": 26.7, "LDA": 24.8, "HSE06": 25.3}, {"member": "n = 2 (Zr28In2Nb2O64)", "r²SCAN+rVV10": 25.6, "r²SCAN": 26.5, "PBEsol": 27.0, "LDA": 25.0, "HSE06": 25.6}, {"member": "n = 4 (Zr24In4Nb4O64)", "r²SCAN+rVV10": 26.4, "r²SCAN": 27.6, "PBEsol": 28.0, "LDA": 25.8, "HSE06": 27.1}], "agreement": {"margin": 0.3, "all methods": {"on_each_member's_sign": {"agree": 4, "disagree": 0}, "on_each_pair's_order": {"agree": 4, "disagree": 0, "too_close_to_tell": 2}}, "r²SCAN against r²SCAN+rVV10": {"on_each_member's_sign": {"agree": 4, "disagree": 0}, "on_each_pair's_order": {"agree": 5, "disagree": 0, "too_close_to_tell": 1}, "mean_difference": 0.95, "mean_absolute_difference_as_percent_of_the_mean_size": 3.7, "mean_absolute_difference_in_changes_between_members_as_percent_of_their_mean_size": 27.3}, "PBEsol against r²SCAN+rVV10": {"on_each_member's_sign": {"agree": 4, "disagree": 0}, "on_each_pair's_order": {"agree": 4, "disagree": 0, "too_close_to_tell": 2}, "mean_difference": 1.42, "mean_absolute_difference_as_percent_of_the_mean_size": 5.6, "mean_absolute_difference_in_changes_between_members_as_percent_of_their_mean_size": 20.5}, "LDA against r²SCAN+rVV10": {"on_each_member's_sign": {"agree": 4, "disagree": 0}, "on_each_pair's_order": {"agree": 4, "disagree": 0, "too_close_to_tell": 2}, "mean_difference": -0.575, "mean_absolute_difference_as_percent_of_the_mean_size": 2.2, "mean_absolute_difference_in_changes_between_members_as_percent_of_their_mean_size": 6.8}, "HSE06 against r²SCAN+rVV10": {"on_each_member's_sign": {"agree": 4, "disagree": 0}, "on_each_pair's_order": {"agree": 5, "disagree": 0, "too_close_to_tell": 1}, "mean_difference": 0.1, "mean_absolute_difference_as_percent_of_the_mean_size": 1.0, "mean_absolute_difference_in_changes_between_members_as_percent_of_their_mean_size": 63.6}}}, {"quantity": "the polar phase's e33, in C/m²", "methods_and_checks": ["DFT, for one domain at 0 K, from structures that the learned potential PET-MAD proposed. Each functional has its own relaxations. Signs are for an axis along the polarisation, as counted from the fluorite structure. This quantity wasn't checked against measurements in HfO2 or ZrO2."], "members": [{"member": "n = 0 (Zr32O64)", "r²SCAN+rVV10": -1.66, "r²SCAN": -1.48, "PBEsol": -1.56, "LDA": -1.78, "HSE06": -1.41}, {"member": "n = 1 (Zr30InNbO64)", "r²SCAN+rVV10": -1.69, "r²SCAN": -1.54, "PBEsol": -1.58, "LDA": -1.78, "HSE06": -1.48}, {"member": "n = 2 (Zr28In2Nb2O64)", "r²SCAN+rVV10": -1.72, "r²SCAN": -1.59, "PBEsol": -1.61, "LDA": -1.79, "HSE06": -1.54}, {"member": "n = 4 (Zr24In4Nb4O64)", "r²SCAN+rVV10": -1.93, "r²SCAN": -1.9, "PBEsol": -1.82, "LDA": -1.94, "HSE06": -2.01}], "agreement": {"margin": 0.015, "all methods": {"on_each_member's_sign": {"agree": 4, "disagree": 0}, "on_each_pair's_order": {"agree": 3, "disagree": 0, "too_close_to_tell": 3}}, "r²SCAN against r²SCAN+rVV10": {"on_each_member's_sign": {"agree": 4, "disagree": 0}, "on_each_pair's_order": {"agree": 6, "disagree": 0}, "mean_difference": 0.122, "mean_absolute_difference_as_percent_of_the_mean_size": 7.0, "mean_absolute_difference_in_changes_between_members_as_percent_of_their_mean_size": 56.0}, "PBEsol against r²SCAN+rVV10": {"on_each_member's_sign": {"agree": 4, "disagree": 0}, "on_each_pair's_order": {"agree": 6, "disagree": 0}, "mean_difference": 0.107, "mean_absolute_difference_as_percent_of_the_mean_size": 6.1, "mean_absolute_difference_in_changes_between_members_as_percent_of_their_mean_size": 3.6}, "LDA against r²SCAN+rVV10": {"on_each_member's_sign": {"agree": 4, "disagree": 0}, "on_each_pair's_order": {"agree": 3, "disagree": 0, "too_close_to_tell": 3}, "mean_difference": -0.0725, "mean_absolute_difference_as_percent_of_the_mean_size": 4.1, "mean_absolute_difference_in_changes_between_members_as_percent_of_their_mean_size": 41.7}, "HSE06 against r²SCAN+rVV10": {"on_each_member's_sign": {"agree": 4, "disagree": 0}, "on_each_pair's_order": {"agree": 6, "disagree": 0}, "mean_difference": 0.14, "mean_absolute_difference_as_percent_of_the_mean_size": 10.3, "mean_absolute_difference_in_changes_between_members_as_percent_of_their_mean_size": 121.4}}}, {"quantity": "the polar phase's d33 with its plane clamped, in pm/V", "methods_and_checks": ["DFT, for one domain at 0 K, from structures that the learned potential PET-MAD proposed. Each functional has its own relaxations. Signs are for an axis along the polarisation, as counted from the fluorite structure. This quantity wasn't checked against measurements in HfO2 or ZrO2."], "members": [{"member": "n = 0 (Zr32O64)", "r²SCAN+rVV10": -4.43, "r²SCAN": -3.9, "PBEsol": -4.29, "LDA": -4.76, "HSE06": -3.56}, {"member": "n = 1 (Zr30InNbO64)", "r²SCAN+rVV10": -4.55, "r²SCAN": -4.1, "PBEsol": -4.4, "LDA": -4.82, "HSE06": -3.79}, {"member": "n = 2 (Zr28In2Nb2O64)", "r²SCAN+rVV10": -4.69, "r²SCAN": -4.29, "PBEsol": -4.54, "LDA": -4.92, "HSE06": -4.01}, {"member": "n = 4 (Zr24In4Nb4O64)", "r²SCAN+rVV10": -5.45, "r²SCAN": -5.38, "PBEsol": -5.34, "LDA": -5.5, "HSE06": -5.65}], "agreement": {"margin": 0.05, "all methods": {"on_each_member's_sign": {"agree": 4, "disagree": 0}, "on_each_pair's_order": {"agree": 6, "disagree": 0}}, "r²SCAN against r²SCAN+rVV10": {"on_each_member's_sign": {"agree": 4, "disagree": 0}, "on_each_pair's_order": {"agree": 6, "disagree": 0}, "mean_difference": 0.363, "mean_absolute_difference_as_percent_of_the_mean_size": 7.6, "mean_absolute_difference_in_changes_between_members_as_percent_of_their_mean_size": 44.7}, "PBEsol against r²SCAN+rVV10": {"on_each_member's_sign": {"agree": 4, "disagree": 0}, "on_each_pair's_order": {"agree": 6, "disagree": 0}, "mean_difference": 0.137, "mean_absolute_difference_as_percent_of_the_mean_size": 2.9, "mean_absolute_difference_in_changes_between_members_as_percent_of_their_mean_size": 4.1}, "LDA against r²SCAN+rVV10": {"on_each_member's_sign": {"agree": 4, "disagree": 0}, "on_each_pair's_order": {"agree": 6, "disagree": 0}, "mean_difference": -0.22, "mean_absolute_difference_as_percent_of_the_mean_size": 4.6, "mean_absolute_difference_in_changes_between_members_as_percent_of_their_mean_size": 27.5}, "HSE06 against r²SCAN+rVV10": {"on_each_member's_sign": {"agree": 4, "disagree": 0}, "on_each_pair's_order": {"agree": 6, "disagree": 0}, "mean_difference": 0.527, "mean_absolute_difference_as_percent_of_the_mean_size": 13.1, "mean_absolute_difference_in_changes_between_members_as_percent_of_their_mean_size": 102.8}}}, {"quantity": "the tetragonal phase's mean static permittivity", "methods_and_checks": ["DFT, for one domain at 0 K, from structures that the learned potential PET-MAD proposed. Each functional has its own relaxations. Against measurements, the static permittivity of stress-free cells in r²SCAN+rVV10 had errors of −31 to +145% (8 values) in HfO2 and its alloys and −11 to +27% (6 values) in ZrO2 and its alloys."], "members": [{"member": "n = 0 (Zr32O64)", "r²SCAN+rVV10": 48.7, "r²SCAN": 56.8, "PBEsol": 51.5, "LDA": 40.2, "HSE06": 52.3}, {"member": "n = 1 (Zr30InNbO64)", "r²SCAN+rVV10": 52.7, "r²SCAN": 61.6, "PBEsol": 56.9, "LDA": 43.1, "HSE06": 57.8}, {"member": "n = 2 (Zr28In2Nb2O64)", "r²SCAN+rVV10": 60.2, "r²SCAN": 70.3, "PBEsol": 67.8, "LDA": 51.9, "HSE06": 62.1}, {"member": "n = 4 (Zr24In4Nb4O64)", "note": "In HSE06 the tetragonal cell has distorted with the cell's own period, and only 71% of the Hf and Zr that could have eight bonds keep them. That can halve its permittivity. The other methods are in a less distorted form.", "r²SCAN+rVV10": 58.4, "r²SCAN": 71.5, "PBEsol": 70.0, "LDA": 56.6, "HSE06": 117.8}], "agreement": {"margin": 0.6, "all methods": {"on_each_member's_sign": {"agree": 4, "disagree": 0}, "on_each_pair's_order": {"agree": 5, "disagree": 1}}, "r²SCAN against r²SCAN+rVV10": {"on_each_member's_sign": {"agree": 4, "disagree": 0}, "on_each_pair's_order": {"agree": 5, "disagree": 1}, "mean_difference": 10.0, "mean_absolute_difference_as_percent_of_the_mean_size": 18.3, "mean_absolute_difference_in_changes_between_members_as_percent_of_their_mean_size": 40.3}, "PBEsol against r²SCAN+rVV10": {"on_each_member's_sign": {"agree": 4, "disagree": 0}, "on_each_pair's_order": {"agree": 5, "disagree": 1}, "mean_difference": 6.55, "mean_absolute_difference_as_percent_of_the_mean_size": 11.9, "mean_absolute_difference_in_changes_between_members_as_percent_of_their_mean_size": 74.1}, "LDA against r²SCAN+rVV10": {"on_each_member's_sign": {"agree": 4, "disagree": 0}, "on_each_pair's_order": {"agree": 5, "disagree": 1}, "mean_difference": -7.05, "mean_absolute_difference_as_percent_of_the_mean_size": 12.8, "mean_absolute_difference_in_changes_between_members_as_percent_of_their_mean_size": 58.7}, "HSE06 against r²SCAN+rVV10": {"on_each_member's_sign": {"agree": 4, "disagree": 0}, "on_each_pair's_order": {"agree": 5, "disagree": 1}, "mean_difference": 17.5, "mean_absolute_difference_as_percent_of_the_mean_size": 31.8, "mean_absolute_difference_in_changes_between_members_as_percent_of_their_mean_size": 432.8}}}, {"quantity": "the monoclinic phase's mean static permittivity", "methods_and_checks": ["DFT, for one domain at 0 K, from structures that the learned potential PET-MAD proposed. Each functional has its own relaxations. Against measurements, the static permittivity of stress-free cells in r²SCAN+rVV10 had errors of −31 to +145% (8 values) in HfO2 and its alloys and −11 to +27% (6 values) in ZrO2 and its alloys."], "members": [{"member": "n = 0 (Zr32O64)", "r²SCAN+rVV10": 19.8, "r²SCAN": 20.1, "PBEsol": 20.6, "LDA": 19.5, "HSE06": 19.2}, {"member": "n = 1 (Zr30InNbO64)", "r²SCAN+rVV10": 20.2, "r²SCAN": 20.5, "PBEsol": 21.0, "LDA": 19.8, "HSE06": 19.6}, {"member": "n = 2 (Zr28In2Nb2O64)", "r²SCAN+rVV10": 20.6, "r²SCAN": 21.0, "PBEsol": 21.5, "LDA": 20.2, "HSE06": 20.2}, {"member": "n = 4 (Zr24In4Nb4O64)", "r²SCAN+rVV10": 21.1, "r²SCAN": 21.4, "PBEsol": 22.0, "LDA": 20.8, "HSE06": 20.7}], "agreement": {"margin": 0.2, "all methods": {"on_each_member's_sign": {"agree": 4, "disagree": 0}, "on_each_pair's_order": {"agree": 6, "disagree": 0}}, "r²SCAN against r²SCAN+rVV10": {"on_each_member's_sign": {"agree": 4, "disagree": 0}, "on_each_pair's_order": {"agree": 6, "disagree": 0}, "mean_difference": 0.325, "mean_absolute_difference_as_percent_of_the_mean_size": 1.6, "mean_absolute_difference_in_changes_between_members_as_percent_of_their_mean_size": 7.0}, "PBEsol against r²SCAN+rVV10": {"on_each_member's_sign": {"agree": 4, "disagree": 0}, "on_each_pair's_order": {"agree": 6, "disagree": 0}, "mean_difference": 0.85, "mean_absolute_difference_as_percent_of_the_mean_size": 4.2, "mean_absolute_difference_in_changes_between_members_as_percent_of_their_mean_size": 9.3}, "LDA against r²SCAN+rVV10": {"on_each_member's_sign": {"agree": 4, "disagree": 0}, "on_each_pair's_order": {"agree": 6, "disagree": 0}, "mean_difference": -0.35, "mean_absolute_difference_as_percent_of_the_mean_size": 1.7, "mean_absolute_difference_in_changes_between_members_as_percent_of_their_mean_size": 9.3}, "HSE06 against r²SCAN+rVV10": {"on_each_member's_sign": {"agree": 4, "disagree": 0}, "on_each_pair's_order": {"agree": 6, "disagree": 0}, "mean_difference": -0.5, "mean_absolute_difference_as_percent_of_the_mean_size": 2.4, "mean_absolute_difference_in_changes_between_members_as_percent_of_their_mean_size": 18.6}}}]}